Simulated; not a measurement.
{"formula": "LuRuB4", "space_group": "Pbam", "property": "electric field gradients and quadrupole couplings", "method": {"name": "r²SCAN", "program": "dft", "known_error": "In our tests on 74 crystals, 83 quadrupole couplings of various elements lay typically 10% from the measured ones, and within 25% four times in five, though small ones can be far off."}, "notes": ["The gradients are for atoms at rest. Vzz is the tensor's principal value of largest size. A coupling is the size of eQVzz/h, for the isotope's tabulated quadrupole moment Q (Stone, IAEA, INDC(NDS)-0833, 2021). A site's number counts its element's sites in the structure's order.", "Spin–orbit coupling is left out, which can move the gradients at and beside Lu. In our tests it moved some heavy elements' by next to nothing, and Bi's in Bi₂Se₃ by over half."], "caution": "Some of these results are doubtful; see the notes after them.", "structure": {"cell": {"a": 5.894, "b": 11.392, "c": 3.5}, "sites": [["Lu", "4g", 0.1292, 0.1499, 0], ["Ru", "4g", 0.1412, 0.4069, 0], ["B", "4h", 0.0234, 0.6928, 0.5], ["B", "4h", 0.1131, 0.5475, 0.5], ["B", "4h", 0.1349, 0.9703, 0.5], ["B", "4h", 0.2085, 0.814, 0.5]], "relaxed_in": "r²SCAN", "starting_structure": "a calculated one from the Materials Project"}, "values": {"sites": {"Lu": {"Vzz_1e21_V_per_m2": 7.05, "asymmetry": 0.66, "isotope": "175Lu", "quadrupole_coupling_size_MHz": 595, "highest_NQR_line_MHz": 122}, "Ru": {"Vzz_1e21_V_per_m2": 4.95, "asymmetry": 0.55, "isotope": "101Ru", "quadrupole_coupling_size_MHz": 55.1, "highest_NQR_line_MHz": 15.7}, "B1": {"Vzz_1e21_V_per_m2": -0.84, "asymmetry": 0.34, "Vzz_axis": "at 33° to its shortest bond (to B)", "isotope": "11B", "quadrupole_coupling_size_MHz": 0.821, "highest_NQR_line_MHz": 0.418}, "B2": {"Vzz_1e21_V_per_m2": 0.9, "asymmetry": 0.4, "Vzz_axis": "along c", "isotope": "11B", "quadrupole_coupling_size_MHz": 0.887, "highest_NQR_line_MHz": 0.455}, "B3": {"Vzz_1e21_V_per_m2": -0.88, "asymmetry": 0.5, "Vzz_axis": "along a", "isotope": "11B", "quadrupole_coupling_size_MHz": 0.865, "highest_NQR_line_MHz": 0.45}, "B4": {"Vzz_1e21_V_per_m2": -0.73, "asymmetry": 0.65, "Vzz_axis": "towards a neighbouring B", "isotope": "11B", "quadrupole_coupling_size_MHz": 0.718, "highest_NQR_line_MHz": 0.383}}}, "ground_state": {"method": "r²SCAN", "program": "dft", "energy_above_hull_meV_per_atom": 0, "magnetic_order": "none"}, "notes_on_the_results": {"notes": ["By Löwdin's projections, B1's p orbital along the axis of Vzz holds 0.89 electrons, and the two across it 0.84 each on average; B2's p orbital along the axis of Vzz holds 0.85 electrons, and the two across it 0.87 each on average; B3's p orbital along the axis of Vzz holds 0.89 electrons, and the two across it 0.84 each on average. These counts move charge from anions to cations, so they compare only between sites with like neighbours, and to about 0.03 electron. In our tests an imbalance of under 0.2 electron followed the gradient poorly.", "At Lu and Ru, a coarser mesh of k-points may change the gradient by up to a quarter, or by 0.04 × 10²¹ V/m² where it is small."]}, "run_times": {"this_property": ["r²SCAN single point with electric field gradients, 2 runs (24 atoms): 16 s (360 k-points) and 29 s (756 k-points) on 16 vCPUs (AMD EPYC).", "r²SCAN single point (24 atoms, 360 k-points): 25 s on 16 vCPUs (AMD EPYC).", "Together these used 19 vCPU-minutes."]}}